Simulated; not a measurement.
{"formula": "CaYIr4", "space_group": "F-43m", "property": "optical response and colour of a metal", "method": {"name": "r²SCAN", "program": "dft", "known_error": "In our tests on 21 metals, its reflectance near 633 nm missed the measured one by 4 percentage points in the median, but by 19 to 28 in copper, TiN and AuAl₂, and in an earlier test by 38 in VN."}, "notes": ["The spectrum is that of independent particles, without local fields or spin–orbit coupling. The free electrons' damping isn't calculated, but taken as 0.1 eV. The transitions between bands are smeared by 0.1 eV, and their lifetimes, which would smooth peaks and dips, are left out.", "A reflectance is a flat surface's at normal incidence, and the colour is that of its mirror reflection in daylight. They and ε are means over polarisations. The film is free-standing and has that mean ε, and the sunlight is AM1.5G. The sphere is far smaller than the wavelength, and a value for a range is a mean over photon energy.", "The lowest plasmon is taken as the first energy at which ε₁ rises through zero with an ε₂ under 2, or under 5 if that zero is sharp."], "structure": {"cell": {"a": 7.531}, "sites": [["Ca", "4a", 0, 0, 0], ["Y", "4c", 0.25, 0.25, 0.25], ["Ir", "16e", 0.6251, 0.6251, 0.6251]], "relaxed_in": "r²SCAN", "starting_structure": "a calculated one from the Alexandria database"}, "values": {"unscreened_plasma_energy_of_free_electrons_eV": 3.44, "lowest_plasmon_eV": null, "interband_onset_eV": null, "reflectance_percent": {"450 nm": 70, "550 nm": 72, "633 nm": 71, "650 nm": 72}, "permittivity_at_633_nm": {"ε1": -17, "ε2": 37}, "interband_ε2": {"0.5 eV": 53, "0.75 eV": 71, "1 eV": 49, "1.25 eV": 53, "1.5 eV": 54, "2 eV": 36, "3 eV": 9.2, "5 eV": 6.0}, "plasmonic_quality_−ε1/ε2_at_633_nm": 0.44, "colour_CIELAB": {"L*": 87, "a*": 0, "b*": 1, "C*": 1}, "sunlight_absorbed_by_an_opaque_piece_percent": 32, "daylight_through_a_10_nm_film_percent": 13, "absorption_of_a_small_sphere_in_water_um2_per_um3": {"400 to 700 nm": 12, "700 to 1350 nm": 2.5}, "mean_interband_ε2_from_800_to_2500_nm": 56}, "ground_state": {"method": "r²SCAN", "program": "dft", "energy_above_hull_meV_per_atom": 0, "magnetic_order": "none"}, "notes_on_the_results": {"notes": ["The DFT code found the electrons' ground state again for the spectrum, with its own PAW datasets, at the structure that an earlier build had relaxed. The spectrum's ε₁ includes, at each photon energy, the part from the empty bands above those that are summed, and from the atoms' cores where their datasets allow that.", "The mean ε₁ first rises through zero at 0.44 eV, but with an ε₂ of 69 that is too damped to count as a plasmon. The mean ε has no plasmon up to 24 eV.", "Up to 8 eV, the mean ε₂ of the transitions between bands has local peaks of 71 at 0.7 eV and 6.3 at 6.7 eV. It is already over 1 at 0.3 eV, the lowest energy that is looked at, so no onset is given.", "The absorption of a small sphere of it in water has no strong, clear peak between 0.5 and 5 eV, but rises to 86 μm² per μm³ by 5 eV. The sphere's plasmon needs ε₁ near −3.5 and a small ε₂."]}, "run_times": {"this_property": ["r²SCAN single point with independent-particle optics (6 atoms, 8×8×8 k-mesh, 63 empty bands, k·p interpolation between the k-points): 71 s on 16 vCPUs (Intel Xeon)."]}}